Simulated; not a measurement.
{"material": "amorphous Ge₁₄Se₄₈Te₃₈", "nominal_atomic_percent": {"Ge": 14.0, "Se": 48.0, "Te": 38.0}, "how_its_cells_were_made": "A learned potential (a NEP) cooled 6 melts of about 100 atoms (starting temperature 1200 K) at 0.7 K/ps, under 0.3 GPa, and another, PET-MAD, annealed them. VASP, in r²SCAN+rVV10 without spin, then relaxed each glass's atoms and volume at 0 K. The melts were cooled under a load, which was chosen to bring six trial glasses near their measured densities. So fast a quench leaves more disorder than a real glass has, and the composition may really crystallise or unmix.", "cell": "Number 3 of 6. One cell's values scatter about the glass's.", "atoms_in_the_cell": {"Ge": 14, "Se": 48, "Te": 38}, "structure": {"method": "A learned potential's quench, last relaxed in r²SCAN+rVV10 by our DFT code.", "cubic_cell_side_angstrom": 14.825, "positions_angstrom": {"Ge": [[6.66, 5.32, 0.87], [9.89, 9.71, 6.81], [11.94, 10.76, 9.71], [11.09, 1.76, 3.65], [13.92, 2.84, 14.47], [1.15, 2.07, 1.89], [7.63, 5.61, 9.89], [2.66, 3.41, 4.86], [4.32, 3.52, 1.72], [13.41, 11.88, 12.69], [13.28, 10.49, 3.2], [8.9, 12.56, 9.09], [4.79, 11.07, 14.42], [0.63, 11.92, 4.86]], "Se": [[11.87, 9.12, 8.01], [12.59, 13.69, 11.31], [14.29, 9.89, 5.27], [4.71, 2.15, 5.13], [1.14, 7.58, 10.0], [3.05, 4.95, 3.11], [12.52, 14.71, 3.53], [3.56, 12.26, 1.2], [14.46, 0.73, 0.67], [13.33, 8.62, 1.72], [8.61, 0.67, 11.22], [4.64, 8.75, 14.26], [9.38, 12.06, 6.8], [7.08, 1.3, 8.09], [6.61, 12.71, 9.69], [14.32, 2.65, 12.16], [6.6, 3.35, 2.27], [4.55, 4.96, 14.64], [13.34, 9.88, 11.4], [13.05, 12.83, 9.18], [9.84, 14.73, 9.32], [9.79, 11.06, 10.67], [4.57, 0.64, 11.95], [2.34, 4.91, 6.71], [0.88, 1.89, 4.25], [7.15, 11.41, 0.21], [0.08, 13.71, 6.35], [4.22, 11.86, 12.24], [14.18, 1.82, 8.2], [10.99, 11.12, 3.38], [4.65, 9.92, 7.95], [14.69, 12.29, 2.62], [6.7, 3.95, 11.28], [11.73, 3.63, 14.7], [0.6, 4.18, 0.94], [8.98, 7.21, 11.06], [3.38, 1.39, 1.34], [5.62, 6.79, 9.36], [8.48, 5.19, 14.2], [11.73, 11.94, 14.43], [7.84, 8.65, 7.49], [9.7, 1.45, 1.74], [0.56, 11.97, 13.97], [10.03, 2.44, 5.61], [4.3, 8.17, 5.08], [1.22, 13.63, 10.73], [2.94, 11.57, 4.93], [8.87, 4.91, 7.97]], "Te": [[10.84, 3.4, 10.72], [6.99, 7.54, 2.25], [5.15, 2.88, 7.61], [2.77, 8.46, 11.82], [8.76, 14.13, 2.88], [2.03, 7.25, 5.65], [1.04, 8.16, 2.01], [4.87, 5.91, 11.71], [13.14, 4.11, 7.85], [7.96, 0.61, 5.63], [3.53, 14.15, 5.09], [1.99, 1.9, 8.08], [11.29, 6.05, 11.05], [13.78, 6.86, 13.48], [6.62, 11.67, 3.87], [12.36, 4.13, 3.1], [2.63, 3.69, 10.14], [10.55, 9.69, 14.43], [5.87, 13.56, 2.02], [10.43, 1.92, 13.1], [12.42, 13.77, 5.87], [0.22, 5.53, 11.32], [2.74, 13.34, 8.79], [8.12, 13.58, 13.13], [5.92, 13.23, 6.1], [13.7, 5.12, 5.4], [7.67, 6.41, 6.3], [9.9, 6.58, 0.98], [2.13, 2.21, 12.39], [6.33, 0.69, 13.8], [10.2, 8.91, 4.34], [9.78, 5.18, 3.35], [6.19, 10.2, 10.01], [4.36, 8.46, 2.42], [2.37, 10.56, 8.77], [1.61, 7.19, 14.22], [7.98, 9.49, 13.43], [2.56, 13.65, 13.03]]}}, "density": {"method": "The volume that VASP's r²SCAN+rVV10 gave after the learned potential's quench.", "known_error": "It was about 4% under the measured density in 32 chalcogenide glasses and films.", "g_per_cm3": 4.92}, "thermal_conductivity": {"method": "Calculated by the harmonic theory of Allen and Feldman, in r²SCAN+rVV10 without spin, by our plane-wave PAW DFT code. That relaxed the cell's atoms again at its volume, to 0.003 eV/Å, and found its force constants by perturbation theory, at 300 eV and Γ. They were interpolated to 4×4×4 wavevectors. The long-ranged forces of the Born charges are left out in this cell, where the filled and empty levels at that k-point, which may be a defect's, lie within 0.5 eV, and the levels there are smeared by 0.05 eV. A mode's diffusivity sums its couplings to the others by the heat flux, and we gave that sum's delta function a Gaussian's standard deviation of 0.32 meV, which is four spacings of the lower half of the modes. The modes have Bose–Einstein statistics, and the structure is frozen at every temperature. Anharmonicity, the long free paths of sound waves, any electrons' heat and a film's interfaces are left out.", "known_error": "It usually reads low, and it failed its check on changes. For about 35 chalcogenide glasses and films at room temperature, it gave a median of about 0.75 of the measured value, and 0.6 to 1.15 for eight in ten. Most bulk selenides read about 0.7, as did Ge₂Sb₂Te₅, the best-measured film, while one laboratory's films and two Te-rich glasses mostly read high. It followed the changes among bulk Ge–Ga–Se glasses, but among like tellurides it did worse than assuming none. Other temperatures are unchecked, and many such glasses soften or crystallise below 600 K.", "cautions": ["Some of these results are doubtful; see the notes after them."], "at_300_k_w_per_m_k": 0.125, "along_x_y_and_z_at_300_k_w_per_m_k": [0.151, 0.103, 0.122], "by_temperature_w_per_m_k": {"100 K": 0.119, "150 K": 0.123, "200 K": 0.124, "250 K": 0.125, "300 K": 0.125, "400 K": 0.126, "500 K": 0.126, "600 K": 0.126}, "notes_on_the_results": {"cautions": ["In this cell, some interpolated modes away from Γ are imaginary, and are left out."]}}, "run_times": ["r²SCAN+rVV10 relaxation, perturbation theory and Allen–Feldman sums in our DFT code (100 atoms): 3,589 s on 16 vCPUs (AMD EPYC)."]}